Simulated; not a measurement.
{"molecule": "Ga(CH2tBu)Cl2", "what": "The cross section and rate for the ionisation of dichloro(neopentyl)gallium by electrons, with its polarisability, in the gas", "formula": "C5H11Cl2Ga", "ligands": {"CH2tBu": "neopentyl"}, "about": "Each species is calculated as one molecule in vacuum, in its lowest form found. Molecules are chosen to fill series, and some have never been made.", "series": ["The ions of M(CH2tBu)Cl2, in the gas", "The ions of GaCl2X, in the gas"], "method": {"structure": "The lowest form found of the neutral, a singlet, from starts that the learned potential OrbMol-v2 proposed. It was relaxed in ωB97X-D3(BJ), in PySCF.", "cross_section": "The binary-encounter-Bethe (BEB) model of Kim and Rudd (Phys. Rev. A 50, 3954), a formula with no fitted constant, on the binding and kinetic energies of Hartree–Fock orbitals from PySCF 2.15.1. Those are in def2-TZVP. The level with the largest share (98%) of the orbital that ωB97X-D3(BJ)'s ion lacks is moved to ωB97M-V's vertical ionisation energy, as is any that lies above that, and the others keep Hartree–Fock's energies, which are often too deep. The rates depend strongly on those levels, so they're rougher than the peak. It's the total over all the ions that a collision gives, but leaves out excitation followed by autoionisation. Orbitals of like energies are listed together. Atoms beyond Ne have that basis uncontracted, and SBKJC core potentials, after Huo and Kim (Chem. Phys. Lett. 319, 576). Ionisation from those cores is left out.", "on_G₀W₀'s_levels": "The same sum, on ωB97X-D3(BJ)'s orbitals in that basis, with their binding energies from PySCF's G₀W₀ (density-fitted, by analytic continuation), and with no level moved. Each estimates a band of the photoelectron spectrum, without spin–orbit coupling, though beyond about 20 eV a real band often breaks up into satellites. Levels that DFT puts deeper than 40 eV only keep DFT's energies, and are marked so. A level's make-up is Löwdin's, in the free atoms' orbitals.", "dipole_and_polarisability": "ωB97M-V without its VV10 term, in PySCF, with all electrons in x2c-TZVPPall and diffuse functions. The polarisability is the electronic part alone, from the dipole in small static fields."}, "checks_against_measurements": ["On 13 measured peak cross sections of main-group molecules (etchants, CO2 and halides of Si, Ga, Ge and Sn), BEB on Hartree–Fock's levels is off by a mean of 1.54 Å² (20.6%), and it misses the limits that were set beforehand (20% in values, 50% in their differences, and 85% of those with the right sign). Its mean signed error is -9.8%, and its largest is 3.71 Å². Its differences between related molecules are 38% off, and 10 of the 11 that are clearly not zero have the right sign. On those 13, BEB on G₀W₀'s levels is off by 22.7%, and misses the limits too. On 7 more (alcohols, oxides of nitrogen and C2H2), which are too few to judge, the two are off by 12.5% and 20.6%, or 16.1% and 19.5% with a rough value for SiMe4.", "The rates, and the cross sections away from the peak, aren't checked.", "On 240 measured photoelectron bands up to 20 eV, of 50 small closed-shell molecules with no metal (matched in order), G₀W₀ is off by a mean of 0.24 eV (1.6%) and at most 1.0 eV, which passes the limit of 3% that was set beforehand. On 58 measured first bands of closed shells, many with heavy atoms, G₀W₀ is off by a mean of 0.15 eV (1.3%) and at most 0.5 eV, which passes the limit of 3% that was set beforehand. Radicals' aren't checked.", "On 16 measured polarisabilities (of hydrides, halides, three metallocenes and OsO4), ωB97M-V is off by a mean of 0.31 Å³ (3.6%), which passes the limit of 6% that was set beforehand, as do its trends. It had no case like this one, so this counts as unchecked."], "vertical_ionisation_energy_eV": {"ωB97M-V": 10.34, "PBE0-D3(BJ)": 9.98, "r²SCAN-D4": 9.73, "B2GP-PLYP-D3(BJ)": 10.26}, "Hartree–Fock_orbitals_[binding_eV,kinetic_eV,electrons]": [[11.2, 35.3, 2, "moved to the ionisation energy"], [12.1, 25.8, 2], [12.3, 24.3, 2], [12.8, 28.6, 4], [12.8, 34.7, 2], [13.1, 24.2, 2], [13.4, 32.1, 2], [13.7, 27.4, 2], [14.3, 28.2, 4], [15.0, 26.6, 2], [15.5, 25.6, 2], [16.0, 24.5, 2], [17.1, 25.1, 6], [20.3, 34.8, 2], [25.6, 35.6, 6], [28.7, 33.6, 2], [29.3, 27.0, 2], [30.4, 37.2, 2], [33.4, 343.8, 10], [124.5, 166.7, 6], [180.4, 88.6, 2], [305.7, 435.9, 10]], "BEB_cross_section_Å²": {"12 eV": 0.194, "15 eV": 1.97, "20 eV": 6.85, "30 eV": 13.9, "50 eV": 19.9, "70 eV": 21.3, "100 eV": 20.8, "200 eV": 16.6, "500 eV": 9.84, "1000 eV": 6.03}, "its_peak": {"eV": 75, "Å²": 21.3}, "BEB_rate_coefficient_for_Maxwellian_electrons_m³_per_s": {"kT = 2 eV": {"value": 2.8e-16, "with_the_methods'_highest_and_lowest_ionisation_energies": [2.8e-16, 3.2e-16]}, "kT = 3 eV": {"value": 3e-15, "with_the_methods'_highest_and_lowest_ionisation_energies": [3e-15, 3.2e-15]}, "kT = 5 eV": {"value": 2.3e-14, "with_the_methods'_highest_and_lowest_ionisation_energies": [2.3e-14, 2.4e-14]}, "kT = 10 eV": {"value": 1.4e-13, "with_the_methods'_highest_and_lowest_ionisation_energies": [1.4e-13, 1.4e-13]}}, "on_G₀W₀'s_levels": {"G₀W₀_levels_[binding_eV,kinetic_eV,electrons,make-up]": [[10.6, 37.1, 2, "47% C 2p, 40% Cl 3p"], [11.4, 26.6, 2, "96% Cl 3p"], [11.6, 25.3, 2, "98% Cl 3p"], [12.0, 31.4, 2, "48% C 2p, 33% Cl 3p"], [12.0, 35.9, 2, "63% C 2p, 20% H 1s"], [12.2, 26.3, 4, "61% Cl 3p, 23% C 2p"], [12.5, 33.0, 2, "64% C 2p, 28% H 1s"], [12.9, 28.8, 2, "76% Cl 3p"], [13.5, 28.9, 4, "56% C 2p, 41% H 1s"], [14.1, 27.2, 2, "57% C 2p, 31% H 1s"], [14.6, 26.1, 2, "61% C 2p, 34% H 1s"], [15.1, 25.8, 2, "39% C 2p, 27% Cl 3p"], [15.9, 25.8, 6, "59% C 2p, 21% H 1s"], [18.3, 35.9, 2, "40% C 2p, 28% H 1s"], [22.4, 39.6, 4, "46% C 2s, 30% H 1s"], [22.6, 35.7, 2, "47% C 2s, 32% H 1s"], [24.3, 102.0, 2, "66% Cl 3s, 23% Ga 3d"], [24.9, 101.3, 2, "62% Cl 3s, 23% Ga 3d"], [26.6, 194.7, 4, "50% Ga 3d, 31% C 2s"], [27.2, 258.4, 4, "74% Ga 3d"], [27.3, 353.8, 4, "100% Ga 3d"], [106.4, 165.6, 6, "100% Ga 3p", "DFT's"], [157.3, 87.9, 2, "99% Ga 3s", "DFT's"], [279.8, 435.5, 10, "99% C 1s", "DFT's"]], "BEB_cross_section_Å²": {"12 eV": 0.267, "15 eV": 2.88, "20 eV": 8.5, "30 eV": 16.3, "50 eV": 22.4, "70 eV": 23.6, "100 eV": 22.8, "200 eV": 18.2, "500 eV": 10.8, "1000 eV": 6.63}, "its_peak": {"eV": 72, "Å²": 23.6}, "BEB_rate_coefficient_for_Maxwellian_electrons_m³_per_s": {"kT = 2 eV": 3.9e-16, "kT = 3 eV": 3.9e-15, "kT = 5 eV": 2.9e-14, "kT = 10 eV": 1.6e-13}, "agreement": "Its first level, at 10.56 eV, is 2% above ωB97M-V's vertical ionisation energy. Its peak is 11% above that on Hartree–Fock's levels, and its rate at kT = 3 eV is 32% above theirs."}, "in_ωB97M-V": {"dipole_moment_D": 3.36, "mean_polarisability_Å³": 17.6}, "atoms_in_ωB97X-D3(BJ)_Å": "Ga 0.000 0.000 0.000; C 3.525 -1.107 -2.258; C 2.484 -0.144 -1.664; C 3.193 0.863 -0.747; C 1.774 0.600 -2.805; C 1.461 -0.963 -0.856; H 4.053 -1.659 -1.463; H 3.048 -1.845 -2.924; H 4.278 -0.558 -2.846; H 3.693 0.349 0.091; H 2.485 1.597 -0.328; H 3.961 1.425 -1.302; H 1.241 -0.105 -3.463; H 1.045 1.331 -2.418; H 2.499 1.154 -3.422; H 1.959 -1.526 -0.047; H 0.977 -1.725 -1.492; Cl -0.389 2.102 0.028; Cl -1.482 -1.098 1.086", "run_times": ["ωB97X-D3(BJ) relaxations of a neutral species, with its vibrations, and its single points in four functionals and with spin–orbit coupling, and its ions at that structure, its Hartree–Fock orbitals and its dipole in small fields, in PySCF (19 atoms): 912 s on 8 vCPUs (Intel Xeon).", "ωB97X-D3(BJ) single points of a neutral and its cation, with the neutral's Hartree–Fock orbitals and G0W0 levels, in PySCF (19 atoms): 308 s on 8 vCPUs (AMD EPYC)."]}